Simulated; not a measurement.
{"formula": "Mn6Ge2N", "space_group": "P-4m2", "property": "magnetic ground state among collinear orders", "method": {"name": "r²SCAN", "program": "dft", "known_error": "On metals of V to Ni other than oxides and halides in our tests, it told rightly whether a magnet has a net moment or is an antiferromagnet in 82 of 96, made strong magnets' net moments 14% too large on average, and gave moments to 13 of 22 that have no magnetic order. Its competing phases and elements may have used any of our builds. Put on one zero, their energies agreed within 0.13 meV per atom in nine of ten, but about one magnetic run in fifty ended in another state."}, "notes": ["The moments are spins alone, and a site's is that within a sphere whose radius is about 0.4 of its atom's shortest bond.", "A label such as Mn3 counts that element's sites, in the structure's order.", "Plain r²SCAN's moments in the antiferromagnetic metals that we tested were about right where the measured ones are large, but 1 to 2 μB too high where those are about 2 μB or less. Plain r²SCAN also gives moments, small or large, to many metals that have no magnetic order.", "r²SCAN's large moments on Mn made several metals' volumes over 5% too large in our tests."], "caution": "Some of these results are doubtful; see the notes after them.", "values": {"magnetic_order": "antiferromagnetic", "kind_of_order_is_decided_in_this_method": true, "net_moment_μB_per_formula_unit": 0.0, "site_moments_μB": {"Mn3": [3.65, -3.65], "Mn2": [3.24, -3.24], "Mn1": [3.3, -3.3], "Ge": [0.03, -0.03]}, "list_of_orders": [{"order": "spins opposed in all of the Mn1–Mn3 pairs at 2.69 Å, none of the Mn3–Mn3 pairs at 2.77 Å, none of the Mn2–Mn2 pairs at 2.77 Å, none of the bridged Mn2–Mn2 pairs at 3.92 Å and none of the Mn1–Mn1 pairs at 4.09 Å", "energy_meV_per_magnetic_atom": -142}, {"order": "the ground state's order (spins opposed in all of the Mn1–Mn3 pairs at 2.69 Å, none of the Mn3–Mn3 pairs at 2.77 Å, all of the Mn2–Mn2 pairs at 2.77 Å, none of the bridged Mn2–Mn2 pairs at 3.92 Å and all of the Mn1–Mn1 pairs at 4.09 Å)", "energy_meV_per_magnetic_atom": -141}, {"order": "spins opposed in half of the Mn1–Mn3 pairs at 2.69 Å, all of the Mn3–Mn3 pairs at 2.77 Å, all of the Mn2–Mn2 pairs at 2.77 Å, none of the bridged Mn2–Mn2 pairs at 3.92 Å and none of the Mn1–Mn1 pairs at 4.09 Å", "energy_meV_per_magnetic_atom": -134}, {"order": "spins opposed in half of the Mn1–Mn3 pairs at 2.69 Å, half of the Mn3–Mn3 pairs at 2.77 Å, half of the Mn2–Mn2 pairs at 2.77 Å, all of the bridged Mn2–Mn2 pairs at 3.92 Å and all of the Mn1–Mn1 pairs at 4.09 Å", "energy_meV_per_magnetic_atom": -78}, {"order": "parallel spins", "energy_meV_per_magnetic_atom": 0}]}, "structure": {"cell": {"a": 3.946, "c": 7.921}, "sites": [["Mn", "2e", 0, 0, 0.2565], ["Mn", "2g", 0, 0.5, 0.0154], ["Mn", "2g", 0, 0.5, 0.4899], ["Ge", "2f", 0.5, 0.5, 0.2658], ["N", "1a", 0, 0, 0]], "relaxed_in": "r²SCAN", "starting_structure": "a calculated one, made by putting other elements into a structure from the Materials Project or the Crystallography Open Database and relaxing it with the learned potential PET-OMat"}, "ground_state": {"method": "r²SCAN", "program": "dft", "energy_above_hull_meV_per_atom": 20}, "notes_on_the_results": {"notes": ["By their coarse meshes of k-points, the list's energies can be several meV off.", "The crystal's relaxation began in space group P4/mmm with 9 atoms in the primitive cell, and didn't keep that symmetry.", "Spins are opposed in all of the Mn1–Mn3 pairs at 2.70 Å and in all of the Mn1–Mn2 pairs at 2.75 Å. The pairs that N bridges at over 140° are Mn–N–Mn at 3.95 Å (173°), all parallel; and Mn–N–Mn at 4.06 Å (180°), all opposed.", "This is the lowest state found from 33 collinear starts. The list's distances and energies, per Mn, are from rougher runs with fewer k-points, on the structure relaxed from parallel spins. With the two compared states relaxed and with the full k-points, this state lies 162 meV per Mn below parallel spins. The order that is lowest in the list ends 10.2 meV per Mn above this one. The list leaves out further states, from −133 up.", "By our own fit to the orders' energies, the couplings compete. So a non-collinear order, which this search leaves out, may be lower."]}}